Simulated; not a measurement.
{"formula": "Cs6AgCl5", "space_group": "C2/m", "property": "effective masses", "method": {"name": "r²SCAN+rVV10 without spin–orbit coupling or phonons, as the bare bands' conductivity masses, averaged over each edge's carriers at 300 K", "program": "The DFT code and BoltzTraP2 26.3.1", "known_error": "We have no test on bands as narrow as its holes', whose masses depend strongly on the functional, and whose real carriers often hop as small polarons, while in our tests the electrons' masses of 12 semiconductors were 8% off HSE06's."}, "notes": ["A carrier's mass is the harmonic mean over directions.", "The distance to the next band is the least at one k-point, among the states within 0.1 eV of the edge.", "Coordinates of k are in the reciprocal axes of the conventional cell.", "The remaining notes are on the crystal's structure and ground state.", "r²SCAN+rVV10 puts Cu's and Ag's filled d levels too high, so such a compound's gap is typically 1 to 2 eV too narrow, and can close."], "values": {"electron_mass_mₑ": 1.4, "electron_masses_by_direction_mₑ": {"along [101]": 1.3, "along b": 1.3, "along [10−1]": 1.7}, "electron_density_of_states_mass_mₑ": 1.3, "effective_density_of_conduction_states_at_300_K_per_cm3": 3.7e+19, "conduction_bottom_at": "zone-boundary point k = (0, 0, 0.5)", "distance_to_the_next_conduction_band_eV": 0.2, "hole_mass_mₑ": 9.5, "hole_masses_by_direction_mₑ": {"at 7° from [10−1]": 6.3, "along b": 11, "at 7° from [101]": 14}, "hole_density_of_states_mass_mₑ": 9.5, "effective_density_of_valence_states_at_300_K_per_cm3": 7.4e+20, "valence_top_at": "near k = (0.38, 0.99, −0.2)", "distance_to_the_next_valence_band_eV": 2.51}, "structure": {"cell": {"a": 8.575, "b": 14.856, "c": 8.573, "beta": 109.52}, "sites": [["Cs", "4i", 0.2607, 0, 0.7448], ["Cs", "8j", 0.241, 0.327, 0.7432], ["Ag", "2a", 0, 0, 0], ["Cl", "2d", 0, 0.5, 0.5], ["Cl", "4g", 0, 0.3322, 0], ["Cl", "4h", 0, 0.1621, 0.5]], "relaxed_in": "r²SCAN+rVV10", "starting_structure": "a calculated one from the Alexandria database"}, "ground_state": {"method": "r²SCAN+rVV10", "program": "dft", "energy_above_hull_meV_per_atom": 80, "magnetic_order": "none"}, "run_times": {"this_property": ["r²SCAN+rVV10 single point with band energies, 5 runs (12 atoms, 3×3×3 k-mesh): from 6 s (bands at 39 k-points) to 33 s (bands at 320 k-points) on 16 vCPUs, summing to 1.7 min.", "r²SCAN+rVV10 single point with band energies (12 atoms, 3×3×3 k-mesh, bands at 1 k-point): 16 s on 4 vCPUs (Intel Xeon).", "BoltzTraP2, band interpolation and Boltzmann transport (12 atoms, 4 bands, 373 irreducible k-points): 4 s on 4 vCPUs (AMD EPYC).", "Together these used 28 vCPU-minutes."]}}